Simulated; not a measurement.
{"formula": "Ni2Co(PO4)2", "space_group": "P2_1", "property": "magnetic ordering temperature, exchange couplings and magnons", "method": {"name": "r²SCAN+U (U = 2.4 eV on Ni and 2.3 eV on Co) fit to collinear orders' energies, with a classical Monte Carlo", "program": "The DFT code and UppASD 6.0.2", "known_error": "On oxides and fluorides with a U it was mostly too low, and came within a quarter of the measured ordering temperature for 7 of 9 in our first test but only 1 of 11 in a second, where it gave 0.1 to 2 times the measured one, and it was far too high for a ferromagnetic iodide."}, "notes": ["These values belong to the calculated collinear order, which may well not be the real one, and another order would have others.", "The couplings are from the energies of collinear orders, with the relaxed crystal held. 70 runs were made, in cells of up to 52 atoms. The k-meshes have 16 to 36 points.", "The model leaves out anisotropy, which can hold a collinear order against a small gain.", "The Curie–Weiss temperature is much rougher than an ordering temperature, and can have the wrong sign where couplings compete.", "A coupling's neighbours are the number of such pairs that an atom of its first site has, on average.", "With a U the couplings and magnons may still be too strong. Classical spins order too low, which can hide that in the temperature.", "An element's sites are numbered as they come in the structure.", "The remaining notes are on the crystal's structure and ground state.", "In our tests on oxides, the gap in r²SCAN with a U missed measured ones by 0.5 eV on average, and was about as often too wide as too narrow.", "r²SCAN+U can choose the wrong magnetic order, or give one to a crystal that really has none."], "values": {"neel_temperature_K": null, "mean_field_temperature_K": null, "curie_weiss_temperature_K": -29, "model_keeps_the_order": false, "magnon_bandwidth_meV": null, "mean_spins_with_what_they_induce_μB": {"Ni1": 2.0, "Ni2": 2.0, "Co": 3.0}, "chief_couplings": [{"pair": "Ni1–Ni2", "distance_Å": 3.17, "neighbours": 1, "spins": "opposed", "J_meV": 1.19}, {"pair": "Ni1–Ni2", "distance_Å": 3.56, "neighbours": 1, "spins": "parallel", "J_meV": 0.82}, {"pair": "Ni1–Ni2", "distance_Å": 3.64, "neighbours": 1, "spins": "parallel", "J_meV": -0.76}, {"pair": "Ni1–Ni2", "distance_Å": 5.45, "neighbours": 1, "spins": "parallel", "J_meV": 0.06}, {"pair": "Ni1–Ni2", "distance_Å": 5.5, "neighbours": 1, "spins": "parallel", "J_meV": 0.09}, {"pair": "Ni1–Ni2", "distance_Å": 5.63, "neighbours": 1, "spins": "opposed", "J_meV": -1.02}, {"pair": "Ni1–Ni2", "distance_Å": 6.93, "neighbours": 1, "spins": "opposed", "J_meV": -0.22}, {"pair": "Ni1–Co", "distance_Å": 3.25, "neighbours": 1, "spins": "parallel", "J_meV": 1.31}, {"pair": "Ni1–Co", "distance_Å": 3.57, "neighbours": 1, "spins": "opposed", "J_meV": 0.05}, {"pair": "Ni1–Co", "distance_Å": 3.69, "neighbours": 1, "spins": "opposed", "J_meV": -1.24}, {"pair": "Ni1–Co", "distance_Å": 5.11, "neighbours": 1, "spins": "parallel", "J_meV": -0.02}, {"pair": "Ni1–Co", "distance_Å": 5.48, "neighbours": 1, "spins": "opposed", "J_meV": -0.09}, {"pair": "Ni1–Co", "distance_Å": 5.56, "neighbours": 1, "spins": "opposed", "J_meV": -0.03}, {"pair": "Ni1–Co", "distance_Å": 5.65, "neighbours": 1, "spins": "parallel", "J_meV": -0.97}, {"pair": "Ni1–Co", "distance_Å": 6.89, "neighbours": 1, "spins": "parallel", "J_meV": -0.19}, {"pair": "Co–Co", "distance_Å": 3.68, "neighbours": 2, "spins": "opposed", "J_meV": -0.93}, {"pair": "Co–Co", "distance_Å": 3.92, "neighbours": 2, "spins": "opposed", "J_meV": -2.03}, {"pair": "Co–Co", "distance_Å": 4.71, "neighbours": 2, "spins": "parallel", "J_meV": -0.03}, {"pair": "Co–Co", "distance_Å": 5.88, "neighbours": 2, "spins": "parallel", "J_meV": -0.71}, {"pair": "Ni2–Ni2", "distance_Å": 3.72, "neighbours": 2, "spins": "opposed", "J_meV": -1.33}, {"pair": "Ni2–Ni2", "distance_Å": 3.88, "neighbours": 2, "spins": "opposed", "J_meV": -1.22}, {"pair": "Ni2–Ni2", "distance_Å": 4.71, "neighbours": 2, "spins": "parallel", "J_meV": 0.08}, {"pair": "Ni2–Ni2", "distance_Å": 5.88, "neighbours": 2, "spins": "parallel", "J_meV": -1.14}, {"pair": "Ni1–Ni1", "distance_Å": 4.71, "neighbours": 2, "spins": "parallel", "J_meV": 0.1}, {"pair": "Ni1–Ni1", "distance_Å": 5.56, "neighbours": 2, "spins": "opposed", "J_meV": 0.04}, {"pair": "Ni1–Ni1", "distance_Å": 5.67, "neighbours": 2, "spins": "opposed", "J_meV": 0.02}, {"pair": "Ni1–Ni1", "distance_Å": 5.88, "neighbours": 2, "spins": "parallel", "J_meV": -0.01}, {"pair": "Ni2–Co", "distance_Å": 5.45, "neighbours": 1, "spins": "opposed", "J_meV": -0.58}, {"pair": "Ni2–Co", "distance_Å": 5.48, "neighbours": 1, "spins": "opposed", "J_meV": -1.25}, {"pair": "Ni2–Co", "distance_Å": 5.55, "neighbours": 1, "spins": "parallel", "J_meV": 0.04}, {"pair": "Ni2–Co", "distance_Å": 5.55, "neighbours": 1, "spins": "parallel", "J_meV": -0.02}, {"pair": "Ni2–Co", "distance_Å": 5.68, "neighbours": 1, "spins": "parallel", "J_meV": 0.12}, {"pair": "Ni2–Co", "distance_Å": 5.68, "neighbours": 1, "spins": "parallel", "J_meV": 0.08}, {"pair": "Ni2–Co", "distance_Å": 6.21, "neighbours": 1, "spins": "opposed", "J_meV": 0.01}, {"pair": "Ni2–Co", "distance_Å": 6.42, "neighbours": 1, "spins": "opposed", "J_meV": -0.02}]}, "structure": {"cell": {"a": 5.884, "b": 4.713, "c": 10.19, "beta": 91.17}, "sites": [["Ni", "2a", -0.0034, 0, 0.2529], ["Ni", "2a", 0.258, 0.5131, 0.4756], ["Co", "2a", 0.2622, 0.9804, 0.9765], ["P", "2a", 0.242, 0.4236, 0.1576], ["P", "2a", 0.25, 0.0773, 0.6531], ["O", "2a", 0.0356, 0.2327, 0.5869], ["O", "2a", 0.0282, 0.2678, 0.0934], ["O", "2a", 0.2244, 0.7464, 0.1515], ["O", "2a", 0.2325, 0.7542, 0.6466], ["O", "2a", 0.2449, 0.3067, 0.2987], ["O", "2a", 0.2476, 0.1913, 0.7945], ["O", "2a", 0.4374, 0.3105, 0.0747], ["O", "2a", 0.4475, 0.1977, 0.5745]], "relaxed_in": "r²SCAN+U (U = 2.4 eV on Ni and 2.3 eV on Co)", "starting_structure": "a calculated one from the Materials Project"}, "ground_state": {"method": "r²SCAN+U", "program": "dft", "energy_above_hull_meV_per_atom": 2, "magnetic_order": "antiferromagnetic"}, "notes_on_the_results": {"notes": ["They are fitted to E = −Σ J e·e over pairs of unit vectors, so a positive J favours parallel spins. There are 38 couplings, out to 7.1 Å, which take in those of longer bonds. Of the couplings, 3 are too small to tell from none, and taken as none. The fit has no separate term for 4 bonds within that reach. The fit misses the energies by 0.00 meV per spin, where those energies span 5.8 meV per spin.", "All of one atom's couplings add up to: Ni1 +1.81, Ni2 +5.31, Co +7.99 meV. In such a sum each counts as positive where it favours this order. In the model, parallel spins lie 5.8 meV per spin above this order, with the structure held.", "Cooled in UppASD, the model ends in a spiral or canted state, 0.49 meV per spin below this order. That gain is 16.2% of the cooled state's energy. In that state the Ni1–Ni2 pairs at 3.64 Å that are parallel in this order have a mean cosine of −0.62, and the Ni1–Co pairs at 5.65 Å that are parallel in this order have a mean cosine of −0.80.", "In a classical Monte Carlo (UppASD) the cooled state orders at 9.1 K, against 25 K in mean field. Since that state isn't the collinear order that was calculated, neither of its temperatures is given as a value.", "With the same couplings, quantum spins that all had one S would have mean-field and Curie–Weiss temperatures (S + 1)/S times as large as these classical ones. But the model's moments differ in size, and if the real spins do too, no such factor holds."]}, "run_times": {"this_property": ["r²SCAN+U single point, 70 runs (spin-polarised): from 22 s (26 atoms, 36 k-points) to 90 s (52 atoms, 16 k-points) on 16 vCPUs (AMD EPYC), summing to 46 min.", "UppASD, classical Heisenberg Monte Carlo temperature scan with the model's ground state (6 spins and 70 couplings per cell, supercells of some thousands of spins): 48 s on 16 vCPUs (Intel Xeon).", "Together these used 13 vCPU-hours."]}}